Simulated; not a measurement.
{"formula": "Ti2NiRu", "space_group": "P4/mmm", "property": "electric field gradients and quadrupole couplings", "method": {"name": "r²SCAN", "program": "our DFT code", "known_error": "In our tests on 74 crystals, none a known magnet or with a U, 83 quadrupole couplings lay typically 10% from the measured ones, but small ones can be far off, and in four salts with nearly degenerate d orbitals Fe's Mössbauer splittings were mostly 1.6 to 3 times too large."}, "notes": ["The gradients are for atoms at rest. Vzz is the tensor's principal value of largest size. A coupling is the size of eQVzz/h, for the isotope's tabulated quadrupole moment Q (Stone, IAEA, INDC(NDS)-0833, 2021).", "The gradient at Ni is less sure than the known error says. In our repeats of gradients over 0.3 × 10²¹ V/m² that passed our other checks, our DFT code's and VASP's sizes differed by over a quarter at 17 of 48 sites of Ni and 12 of 44 of Ir, against 4% of all others.", "The gradients are those of the magnetic state, whose order, uneven filling of the orbitals or slight distortion can give a site a gradient or an asymmetry that the structure's symmetry forbids. Where it makes a site's atoms differ, the largest is given. An NQR line leaves out the hyperfine field of that order, which would split it.", "The remaining notes are on the crystal's structure and ground state.", "r²SCAN can give a metal moments that are too large, or that the real one lacks, and can choose the wrong order."], "caution": "Some of these results are doubtful; see the notes after them.", "structure": {"cell": {"a": 3.068, "c": 5.924}, "sites": [["Ti", "2g", 0, 0, 0.2448], ["Ni", "1c", 0.5, 0.5, 0], ["Ru", "1d", 0.5, 0.5, 0.5]], "relaxed_in": "r²SCAN", "starting_structure": "a calculated one from the Alexandria database"}, "values": {"sites": {"Ti": {"Vzz_1e21_V_per_m2": 0.52, "asymmetry": 0.0, "Vzz_axis": "along c (towards a neighbouring Ti)", "isotope": "49Ti", "quadrupole_coupling_size_MHz": 3.13, "highest_NQR_line_MHz": 0.67}, "Ni": {"Vzz_1e21_V_per_m2": 1.54, "asymmetry": 0.0, "isotope": "61Ni", "quadrupole_coupling_size_MHz": 6.04, "highest_NQR_line_MHz": 3.02}, "Ru": {"Vzz_1e21_V_per_m2": 0.84, "asymmetry": 0.0, "isotope": "101Ru", "quadrupole_coupling_size_MHz": 9.29, "highest_NQR_line_MHz": 2.79}}}, "ground_state": {"method": "r²SCAN", "program": "our DFT code", "energy_above_hull_meV_per_atom": 40, "magnetic_order": "antiferromagnetic"}, "notes_on_the_results": {"notes": ["At Ni and Ru, a coarser mesh of k-points may change the gradient by up to a quarter, or by 0.04 × 10²¹ V/m² where it is small."]}, "run_times": {"this_property": ["Our DFT code, r²SCAN single point with electric field gradients, 2 runs (8 atoms, spin-polarised): 27 s (1,728 k-points) and 49 s (4,000 k-points) on 16 vCPUs (AMD EPYC)."]}}